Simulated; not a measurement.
{"formula": "RbKTcCl6", "space_group": "P-31c", "property": "altermagnetism and spin splitting", "method": {"name": "r²SCAN+rVV10", "program": "dft", "known_error": "Its classing of a given order agreed with a second analysis for all 137 antiferromagnets in our tests, so it is as sure as the calculated order and structure."}, "notes": ["The remaining notes are on the crystal's structure and ground state.", "Without a U, the gap in r²SCAN+rVV10 of a compound with moments on an open d shell can be several times too narrow.", "r²SCAN+rVV10 can choose the wrong magnetic order, or give one to a crystal that really has none."], "structure": {"cell": {"a": 7.498, "c": 11.516}, "sites": [["Rb", "2b", 0, 0, 0], ["K", "2c", "1/3", "2/3", 0.25], ["Tc", "2d", "2/3", "1/3", 0.25], ["Cl", "12i", 0.0741, 0.4116, 0.6312]], "relaxed_in": "r²SCAN+rVV10", "starting_structure": "a calculated one from the Alexandria database"}, "values": {"is_altermagnet": false, "largest_spin_moment_within_a_sphere_μB": 2.07}, "ground_state": {"method": "r²SCAN+rVV10", "program": "dft", "energy_above_hull_meV_per_atom": 93, "magnetic_order": "antiferromagnetic"}, "notes_on_the_results": {"notes": ["In the calculated order, spins are opposed in 2/3 of the Tc–Tc pairs at 7.20 Å and in 2/3 at 7.50 Å. The real crystal's pattern can be another.", "It isn't an altermagnet, since a translation takes one spin's atoms to the other's, which makes the two spins' bands the same at every k-point. None of the orders that were searched is one.", "The remaining notes are on the crystal's structure and ground state.", "The spins lie 7.2 Å or more apart and hardly couple, so they would be paramagnetic at all but the lowest temperatures."]}}